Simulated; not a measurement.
{"formula": "CsSmS2", "space_group": "R-3m", "property": "phonon spectrum", "method": {"name": "harmonic phonons by finite displacements in r²SCAN+rVV10", "program": "Our DFT code for the forces and phonopy 4.13 for the interpolation, with our own scripts for the force constants and sums", "known_error": "In our tests of r²SCAN on insulators without moments, the highest optical frequency at Γ, without any longitudinal shift, was typically 1.3% from the measured one (91 crystals) and the entropy at 298 K 1.2% (62), with nine in ten within about 6 and 4%, but one soft polar mode was 30% too low."}, "notes": ["The force constants are from frozen waves at 8 distinct wavevectors, on a superlattice that is at least 16 Å across.", "The LO–TO splitting is from Born charges and ε∞ found by perturbation theory in our DFT code with r²SCAN.", "The optical frequencies at Γ are without the shift of the longitudinal modes.", "The sums over the modes are given whether or not the crystal survives to each temperature, and leave out anharmonicity and thermal expansion.", "The sums also lack the part of the 4f electrons that are held in the core.", "An instability between the calculated wavevectors could be missed, as could a weak one to a uniform strain.", "The Debye temperature is that of a Debye spectrum with the same mean frequency, and can lie far from the usual one, which rests on the sound waves.", "The dispersion's lines are in the reciprocal axes of the conventional cell, and run from Γ up to the wave that doubles the primitive cell. A point with * is interpolated, which is least sure for the lowest branches, and can make a real mode imaginary. At ζ = 0 the longitudinal modes have their shift for that direction.", "Wavevectors q are in the reciprocal axes of the conventional cell.", "Our tests of these vibrations against measurement had no crystal with a partly filled 4f shell in the core.", "The remaining notes are on the crystal's structure and ground state.", "Sm is calculated as trivalent, with its 4f electrons held in the core, so their moment and levels are left out. Its PAW file is pslibrary's, regenerated with an added f projector that was set by agreement with VASP.", "Sm's empty 4f level may really lie below the conduction band, and narrow the gap.", "The gap in r²SCAN+rVV10 is usually too narrow, unless a real 4f level lies inside it."], "structure": {"cell": {"a": 4.146, "c": 24.129}, "sites": [["Cs", "3a", 0, 0, 0], ["Sm", "3b", 0, 0, 0.5], ["S", "6c", 0, 0, 0.2288]], "relaxed_in": "r²SCAN+rVV10", "starting_structure": "a calculated one from the Materials Project"}, "values": {"has_imaginary_modes": false, "highest_frequency_cm-1": 287, "optical_frequencies_at_gamma_cm-1": [59, 59, 106, 168, 168, 210, 210, 229, 270], "highest_longitudinal_frequency_at_gamma_cm-1": 287, "frequencies_at_zone_boundary_cm-1": {"q = (0, 0, 3/2)": [39, 39, 47, 47, 76, 90, 169, 169, 209, 209, 273, 284], "q = (0, 1/2, 1)": [50, 60, 69, 82, 87, 143, 188, 204, 205, 214, 226, 270], "q = (1/2, 0, 1/2)": [52, 70, 72, 82, 82, 140, 189, 203, 210, 215, 230, 267]}, "dispersion_cm-1": {"(ζ, 0, 0)": {"ζ = 0": [0, 0, 0, 59, 59, 106, 168, 210, 210, 229, 270, 281], "ζ = 3/8*": [51, 65, 69, 77, 88, 130, 186, 202, 205, 223, 232, 271], "ζ = 3/4": [42, 42, 66, 69, 91, 109, 180, 198, 206, 227, 245, 271], "ζ = 9/8*": [39, 45, 51, 61, 68, 96, 173, 205, 207, 207, 267, 277], "ζ = 3/2": [50, 60, 69, 82, 87, 143, 188, 204, 205, 214, 226, 270]}, "(ζ, ζ, 0)": {"ζ = 0": [0, 0, 0, 59, 59, 106, 168, 210, 210, 229, 270, 281], "ζ = 1/6*": [44, 59, 65, 76, 96, 109, 187, 198, 208, 228, 240, 273], "ζ = 1/4": [55, 67, 68, 83, 103, 132, 195, 200, 213, 222, 226, 264], "ζ = 1/3*": [63, 64, 69, 81, 126, 126, 198, 203, 206, 225, 228, 261], "ζ = 1/2": [50, 60, 69, 82, 87, 143, 188, 204, 205, 214, 226, 270]}, "(0, 0, ζ)": {"ζ = 0": [0, 0, 0, 59, 59, 122, 168, 168, 210, 210, 270, 287], "ζ = 3/8*": [12, 12, 22, 58, 58, 119, 168, 168, 210, 210, 270, 286], "ζ = 3/4*": [23, 23, 43, 55, 55, 111, 168, 168, 210, 210, 272, 286], "ζ = 9/8*": [33, 33, 51, 51, 63, 100, 169, 169, 209, 209, 273, 285], "ζ = 3/2": [39, 39, 47, 47, 76, 90, 169, 169, 209, 209, 273, 284]}}, "density_of_states": {"bin_width_cm-1": 20, "percent_of_modes": [0, 2, 12, 16, 11, 4, 5, 1, 2, 11, 15, 11, 2, 9, 0]}, "mean_frequency_cm-1": 149, "mean_frequency_by_element_cm-1": {"Cs": 64, "Sm": 109, "S": 211}, "debye_temperature_of_the_mean_frequency_K": 285, "widest_gap_cm-1": 25, "branch_groups": [{"branches": 6, "range_cm-1": [0, 143], "kinetic_energy_percent": {"Cs": 50, "Sm": 43}}, {"branches": 6, "range_cm-1": [168, 287], "kinetic_energy_percent": {"S": 93}}], "zero_point_energy_meV_per_atom": 27.7, "vibrational_free_energy_meV_per_atom": {"50 K": 27, "100 K": 21, "200 K": -2, "298 K": -36, "600 K": -185, "1000 K": -441}, "vibrational_entropy_J_per_K_mol_atoms": {"50 K": 5.9, "100 K": 15.0, "200 K": 28.8, "298 K": 38.0, "600 K": 55.0, "1000 K": 67.6}, "isochoric_heat_capacity_J_per_K_mol_atoms": {"50 K": 9.4, "100 K": 17.0, "200 K": 22.3, "298 K": 23.7, "600 K": 24.6, "1000 K": 24.8}, "isochoric_specific_heat_at_298_K_J_per_g_K": 0.272, "mean_on_site_force_constant_N_per_m": {"Cs": 36, "Sm": 128, "S": 88}, "rms_displacement_along_one_axis_at_298_K_Å": {"Cs": 0.128, "Sm": 0.088, "S": 0.095}, "rms_displacement_along_one_axis_at_0_K_Å": {"Cs": 0.046, "Sm": 0.036, "S": 0.053}, "rms_displacement_by_axis_at_298_K_Å": {"Cs": {"c": 0.113, "perpendicular to c": 0.135}, "Sm": {"c": 0.095, "perpendicular to c": 0.084}, "S": {"c": 0.095, "perpendicular to c": 0.095}}}, "ground_state": {"method": "r²SCAN+rVV10", "program": "our DFT code", "energy_above_hull_meV_per_atom": 0, "magnetic_order_without_4f_moments": "none"}, "notes_on_the_results": {"notes": ["The zone's boundary is listed only where a wave doubles the cell. The softest mode there has 78% of its kinetic energy on Sm and 22% on S, and moves the atoms mostly perpendicular to c. Sm moves furthest."]}, "run_times": {"this_property": ["Our DFT code, r²SCAN+rVV10 single point, 7 runs (4 atoms, 256 k-points): 8 to 19 s each on 4 vCPUs (AMD EPYC), summing to 2.0 min.", "Our DFT code, r²SCAN+rVV10 single point, 27 runs: from 10 s (8 atoms, 128 k-points) to 24 s (16 atoms, 64 k-points) on 16 vCPUs (AMD EPYC), summing to 7.4 min.", "Our DFT code, r²SCAN DFPT permittivity and Born charges with their ground state (4 atoms, 196 k-points, 256-point k-mesh for the field's response in a reduced basis, 672-point k-mesh for the sum of the electric susceptibility): 98 s on 4 vCPUs (AMD EPYC).", "phonopy, phonon spectrum and thermal properties from given force constants (4 atoms): 2 s on 4 vCPUs (Intel Xeon).", "phonopy, phonon density of states from given force constants (4 atoms): 3 s on 4 vCPUs (Intel Xeon).", "phonopy, phonon dispersion from given force constants (4 atoms): 2 s on 4 vCPUs (Intel Xeon).", "Together these used 2.2 vCPU-hours."]}}